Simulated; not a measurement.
{"formula": "Zn4P6N12Te", "space_group": "I-43m", "property": "Seebeck coefficient against doping and temperature", "of": {"carriers": "holes"}, "method": {"name": "Boltzmann equation at a constant relaxation time, on r²SCAN's bands with spin–orbit coupling", "program": "The DFT code and BoltzTraP2 26.3.1", "known_error": "In our only tests with gaps over 1 eV in r²SCAN, on three oxides and TiCoSb, whose gaps reach 2.2 eV, it fell short of all 14 measured coefficients, typically by a third."}, "notes": ["BoltzTraP2 interpolated the bands from 48 k-points that symmetry leaves distinct, and misses further points near the edges by about 2 meV.", "Each mass is that of one parabolic band with as many holes and the same conductivity or Seebeck coefficient.", "While one sign of carrier conducts, the coefficient depends on how the relaxation time changes with energy, and not on its length. The second set of values has scattering in proportion to the density of states, which in doped crystals missed measurements by more, nearly always falling short, and sometimes had the wrong sign.", "Doping only moves the Fermi level in the static crystal's bands, which is crude at 10²¹ per cm³. Phonon drag and polarons are left out, and whether the crystal can be so doped or so heated isn't calculated.", "The remaining notes are on the crystal's structure and ground state.", "The gap in r²SCAN is typically 20 to 30% too narrow, by our tests.", "With spin–orbit coupling a gap in r²SCAN is usually too narrow, so it needn't be nearer the real one than the gap without."], "caution": "Some of these results are doubtful; see the notes after them.", "structure": {"cell": {"a": 8.3}, "sites": [["Zn", "8c", 0.1804, 0.1804, 0.1804], ["P", "12d", 0.25, 0.5, 0], ["N", "24g", 0.1423, 0.1423, 0.4172], ["Te", "2a", 0, 0, 0]], "relaxed_in": "r²SCAN", "starting_structure": "a guess, made by putting other elements into another crystal's structure, and relaxing or resizing it with learned potentials"}, "values": {"net_doping_per_cm3": [1e+18, 1e+19, 1e+20, 1e+21], "seebeck_coefficient_microvolt_per_K": {"300 K": [764, 566, 367, 171], "600 K": [811, 613, 414, 214], "900 K": [839, 641, 443, 244]}, "seebeck_coefficient_with_scattering_by_density_of_states_microvolt_per_K": {"300 K": [731, 533, 336, 149], "600 K": [809, 611, 413, 218], "900 K": [849, 651, 453, 256]}, "conductivity_over_relaxation_time_1e18_per_ohm_m_s": {"300 K": [0.0055, 0.055, 0.54, 4.9], "600 K": [0.0037, 0.037, 0.36, 3.4], "900 K": [0.0028, 0.028, 0.28, 2.7]}, "fermi_level_below_the_valence_band_top_eV": {"300 K": [-0.18, -0.12, -0.06, 0.01], "600 K": [-0.4, -0.29, -0.17, -0.04], "900 K": [-0.64, -0.46, -0.29, -0.1]}, "conductivity_mass_in_electron_masses": {"300 K": [5.1, 5.1, 5.2, 5.7], "600 K": [7.7, 7.7, 7.7, 8.3], "900 K": [10, 10, 10, 11]}, "seebeck_mass_in_electron_masses": {"300 K": [8.1, 8.1, 8.1, 7.4], "600 K": [5.9, 5.9, 5.8, 5.4], "900 K": [4.9, 4.9, 4.8, 4.6]}, "highest_power_factor_over_relaxation_time_1e10_W_per_m_K2_s": {"300 K": 15, "600 K": 16, "900 K": 16}, "doping_at_that_power_factor_per_cm3": {"300 K": 8e+20, "600 K": 1e+21, "900 K": 1e+21}, "seebeck_coefficient_at_that_power_factor_microvolt_per_K": {"300 K": 187, "600 K": 214, "900 K": 244}, "gap_of_these_bands_eV": 4.87}, "ground_state": {"method": "r²SCAN", "program": "dft", "energy_above_hull_meV_per_atom": 0, "magnetic_order": "none"}, "notes_on_the_results": {"notes": ["The holes are so heavy that they may hop rather than move in bands, which the calculation assumes.", "The bands have a gap of 4.87 eV, against a gap of 5.00 eV without spin–orbit coupling.", "Within 0.3 eV of their top, the valence bands have maxima at P (2 valleys, shared by 2 bands), at Γ (one valley, shared by 2 bands, 0.06 eV lower), at H (one valley, 0.13 eV lower), at N (6 valleys, 0.26 eV lower) and further off at other points. Valleys with a barrier of under 15 meV between them count as one.", "The highest power factor is sought among the dopings of 10¹⁷ to 10²¹ per cm³ that give the coefficient the carriers' own sign, and leave the Fermi level within 0.5 eV of the gap. At 600 and 900 K it is still rising at one of those limits."]}, "run_times": {"this_property": ["r²SCAN+SOC single point with band energies, 3 runs (23 atoms, 32 k-points): from 10 s (bands at 2 k-points) to 48 s (bands at 70 k-points) on 16 vCPUs (AMD EPYC), summing to 79 s.", "BoltzTraP2, band interpolation and Boltzmann transport (23 atoms, 28 bands, 48 irreducible k-points): 15 s on 4 vCPUs (AMD EPYC).", "BoltzTraP2, band interpolation and search for valleys (23 atoms, 28 bands, 48 irreducible k-points): 4 s on 4 vCPUs (AMD EPYC).", "Together these used 22 vCPU-minutes."]}}